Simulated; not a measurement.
{"formula": "Co3Se4", "space_group": "Fd-3m", "property": "shifts of the vibrations at Γ with pressure", "method": {"name": "harmonic modes at Γ, from force constants by displacements in r²SCAN, in cells with 1% less and more volume, with the shape and atoms relaxed, in the same magnetic order", "program": "The DFT code, with our own scripts for the modes and their slopes", "known_error": "We haven't tested a magnet's slopes against measurement, but in 14 insulators without moments, half of 62 measured slopes, all under 10 cm⁻¹ per GPa, were met within 0.4."}, "notes": ["A Grüneisen parameter is −d ln ν/d ln V, and a slope is that times the frequency over the bulk modulus, both at zero pressure and 0 K.", "In our tests, two codes' Grüneisen parameters differed by up to 0.15 for lines above 170 cm⁻¹, and mostly by up to 0.4 for those from 90 to 150, and none under 90 was compared. For a line near 90 cm⁻¹ that pressure softens fast, they were −5.9 and −4.4.", "Polar modes are taken at their transverse frequencies.", "The remaining notes are on the crystal's structure and ground state.", "r²SCAN's large moments can open a gap in a chalcogenide or pnictide of Fe, Co or Ni that is really a metal, as FeSe is, though a real gap may also be over twice as wide.", "r²SCAN can choose the wrong magnetic order, or give one to a crystal that really has none."], "caution": "The crystal's structure or ground state is in some doubt; see the notes after the results.", "values": {"highest_mode_slope_cm-1_per_GPa": 3.6, "highest_mode_gruneisen_parameter": 1.11, "least_gruneisen_parameter_of_modes_from_50_cm-1": -0.6, "modes": [{"frequency_cm-1": 117, "symmetry": "T2u", "allowed_in": "neither Raman nor infrared", "gruneisen_parameter": 0.2, "slope_cm-1_per_GPa": 0.3, "kinetic_energy_and_motion": "Se 71%, Co 29%"}, {"frequency_cm-1": 122, "symmetry": "T2g", "allowed_in": "Raman", "gruneisen_parameter": 1.1, "slope_cm-1_per_GPa": 1.4, "kinetic_energy_and_motion": "Se 53%, Co 47%"}, {"frequency_cm-1": 123, "symmetry": "T1u", "allowed_in": "infrared", "gruneisen_parameter": -0.6, "slope_cm-1_per_GPa": -0.8, "kinetic_energy_and_motion": "Se 57%, Co 43%"}, {"frequency_cm-1": 157, "symmetry": "T1g", "allowed_in": "neither Raman nor infrared", "gruneisen_parameter": 1.1, "slope_cm-1_per_GPa": 1.9, "kinetic_energy_and_motion": "Se 100%"}, {"frequency_cm-1": 167, "symmetry": "Eg", "allowed_in": "Raman", "gruneisen_parameter": 0.9, "slope_cm-1_per_GPa": 1.8, "kinetic_energy_and_motion": "Se 100%"}, {"frequency_cm-1": 189, "symmetry": "Eu", "allowed_in": "neither Raman nor infrared", "gruneisen_parameter": 0.42, "slope_cm-1_per_GPa": 0.9, "kinetic_energy_and_motion": "Se 83%, Co 17%"}, {"frequency_cm-1": 208, "symmetry": "T2g", "allowed_in": "Raman", "gruneisen_parameter": 0.89, "slope_cm-1_per_GPa": 2.1, "kinetic_energy_and_motion": "Se 96%"}, {"frequency_cm-1": 225, "symmetry": "A2u", "allowed_in": "neither Raman nor infrared", "gruneisen_parameter": 1.11, "slope_cm-1_per_GPa": 2.8, "kinetic_energy_and_motion": "Se 100%"}, {"frequency_cm-1": 236, "symmetry": "T1u", "allowed_in": "infrared", "gruneisen_parameter": 1.93, "slope_cm-1_per_GPa": 5.1, "kinetic_energy_and_motion": "Co 79%, Se 21%"}, {"frequency_cm-1": 238, "symmetry": "A1g", "allowed_in": "Raman", "gruneisen_parameter": 0.95, "slope_cm-1_per_GPa": 2.5, "kinetic_energy_and_motion": "Se 100%"}, {"frequency_cm-1": 256, "symmetry": "T2g", "allowed_in": "Raman", "gruneisen_parameter": 1.97, "slope_cm-1_per_GPa": 5.6, "kinetic_energy_and_motion": "Se 51%, Co 49%; stretches Co–Se"}, {"frequency_cm-1": 258, "symmetry": "Eu", "allowed_in": "neither Raman nor infrared", "gruneisen_parameter": 1.41, "slope_cm-1_per_GPa": 4.0, "kinetic_energy_and_motion": "Co 83%, Se 17%; stretches Co–Se"}, {"frequency_cm-1": 261, "symmetry": "T2u", "allowed_in": "neither Raman nor infrared", "gruneisen_parameter": 1.13, "slope_cm-1_per_GPa": 3.3, "kinetic_energy_and_motion": "Co 71%, Se 29%; stretches Co–Se"}, {"frequency_cm-1": 277, "symmetry": "T1u", "allowed_in": "infrared", "gruneisen_parameter": 1.05, "slope_cm-1_per_GPa": 3.2, "kinetic_energy_and_motion": "Co 65%, Se 35%; stretches Co–Se"}, {"frequency_cm-1": 291, "symmetry": "A2u", "allowed_in": "neither Raman nor infrared", "gruneisen_parameter": 1.1, "slope_cm-1_per_GPa": 3.6, "kinetic_energy_and_motion": "Co 100%; stretches Co–Se"}, {"frequency_cm-1": 293, "symmetry": "T1u", "allowed_in": "infrared", "gruneisen_parameter": 1.11, "slope_cm-1_per_GPa": 3.6, "kinetic_energy_and_motion": "Co 77%, Se 23%; stretches Co–Se"}], "bulk_modulus_GPa": 90}, "structure": {"origin_choice": 2, "cell": {"a": 9.983}, "sites": [["Co", "8a", 0.125, 0.125, 0.125], ["Co", "16d", 0.5, 0.5, 0.5], ["Se", "32e", 0.2618, 0.2618, 0.2618]], "relaxed_in": "r²SCAN", "starting_structure": "a calculated one from the Materials Project"}, "ground_state": {"method": "r²SCAN", "program": "dft", "energy_above_hull_meV_per_atom": 0, "magnetic_order": "antiferromagnetic", "kind_of_order_is_decided_in_this_method": false}, "notes_on_the_results": {"notes": ["A separate calculation of its harmonic spectrum, by frozen waves, found no imaginary mode at its own wavevectors.", "The remaining notes are on the crystal's structure and ground state.", "The magnetic order is undecided, since the states that were compared may fill their orbitals differently."]}, "run_times": {"this_property": ["r²SCAN relaxation in a fixed cell, 3 runs (14 atoms, 6×6×6 k-mesh, spin-polarised): from 24 s (2 steps) to 26 s (3 steps) on 16 vCPUs (AMD EPYC), summing to 74 s.", "r²SCAN finite-difference Γ-point phonons with their ground state, 3 runs (14 atoms, 6×6×6 k-mesh, spin-polarised): 3.8 to 5.9 min each on 16 vCPUs (AMD EPYC), summing to 14 min.", "Together these used 4.0 vCPU-hours."]}}